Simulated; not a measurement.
{"formula": "CaBi2HfO6", "space_group": "R3", "property": "point defect", "of": {"defect": "interstitial H"}, "method": {"name": "r²SCAN supercell at one k-point, searched from several starting structures in PBEsol, corrected for its size, and set against HSE06's band edges", "program": "VASP 6.6.1, with our DFT code for the band edges and the permittivity, and pydefect 0.10.1 for the correction", "known_error": "Hydrogen's levels were 0.07 eV from measured ones on average in eight semiconductors, though in wide gaps it came out deep where a shallow state is also seen; formation energies were 0.5 eV off for Schottky and Frenkel pairs, nearly all in halides, and a like calculation of neutral oxygen vacancies was 0.8 eV off."}, "notes": ["Charges from +1 to −1 were calculated, in a supercell of 60 atoms whose images lie 10.3 Å apart. There, at one mean-value k-point, away from Γ, VASP relaxed twelve defect structures with PBEsol, and then, with r²SCAN, the best at each charge that the defect held. A relaxation stops, often at its first step in the second functional, once it is predicted to gain under 4 meV more in the first or 8 meV in the second, and that gain is counted. One that runs out of steps may have up to 50 meV left. The size correction (after Kumagai and Oba) uses a static permittivity of 24 to 36 by axis.", "Only its likeliest places were calculated, so a lower one may have been missed. Only the nearest neighbours are listed, so longer bonds may be left out. In such a compound of Bi, HSE06's gap may be too wide as well as too narrow, and the levels' depths err with it. The edges' error also passes into the formation energies of charged states, and of those with a shallow or localised carrier.", "The remaining notes are on the crystal's structure and ground state.", "With spin–orbit coupling a gap in r²SCAN is usually too narrow, so it needn't be nearer the real one than the gap without."], "values": {"host_band_gap_eV": 4.29, "stable_charges": [1, -1], "transition_levels": [{"charges": "+1/-1", "above_valence_band_eV": 2.78, "below_conduction_band_eV": 1.51}], "formation_energy_with_fermi_level_at_valence_band_top_eV": {"+1": -1.44, "0": 1.89, "-1": 4.11}, "formation_energy_with_fermi_level_in_mid_gap_eV": 0.7, "growth_for_these_energies": {"favours_the_defect": "most", "chemical_potentials_from_elements_at_0_K_eV": {"H": -0.71}, "in_equilibrium_with": ["H₂ gas at 1000 K and 1 bar"]}}, "structure": {"cell": {"a": 5.913, "c": 14.847}, "sites": [["Ca", "3a", 0, 0, 0], ["Bi", "3a", 0, 0, 0.2172], ["Bi", "3a", 0, 0, 0.7148], ["Hf", "3a", 0, 0, 0.5053], ["O", "9b", 0.0123, 0.4195, 0.78], ["O", "9b", 0.0284, 0.7519, 0.6079]], "relaxed_in": "r²SCAN", "starting_structure": "a calculated one from the Alexandria database"}, "ground_state": {"method": "r²SCAN", "program": "our DFT code", "energy_above_hull_meV_per_atom": 54, "magnetic_order": "none"}, "notes_on_the_results": {"notes": ["Aligned by the mean electrostatic potential, HSE06's valence-band top lies 0.50 eV below r²SCAN's, and its conduction-band bottom 0.19 eV above r²SCAN's, whose gap is 3.59 eV with the supercell's settings. These values leave out spin–orbit coupling, which narrows the ground state's gap by 0.59 eV. Unless it is said below, a deep level stays put while those edges move, so its depth changes by that edge's shift.", "The level (+1/−1) takes more than one electron at once (negative U), and there the charge 0 lies 0.55 eV higher.", "At a charge of +1, it has 1 O at 1.00 Å. At a charge of −1, it has 1 Bi at 1.87 Å and 1 Hf at 2.05 Å.", "H₂ is taken as no richer than at 1000 K and 1 bar, and all else is at 0 K. Steam and hydrogen's other gaseous compounds are counted only as solids at 0 K, so in a crystal that hydrogen reduces easily the true formation energy is higher. With the Fermi level less than 1.44 eV above the valence-band top, or less than 0.17 eV below the conduction-band bottom, its energy is below zero, so it would form until it had pushed the Fermi level back.", "The remaining notes are on the crystal's structure and ground state.", "Without spin–orbit coupling, a wide gap in r²SCAN of an oxide of Bi is typically within about 10% of the measured edge of absorption."]}, "run_times": {"this_property": ["Our DFT code, r²SCAN single point (10 atoms, 4×4×4 k-mesh): 7 s on 4 vCPUs (AMD EPYC).", "Our DFT code, HSE06 single point with band energies (10 atoms, 50 k-points, bands at 2 k-points): 36 s on 16 vCPUs (AMD EPYC).", "Our DFT code, r²SCAN single point with band energies (10 atoms, 5×5×5 k-mesh, bands at 4 k-points): 10 s on 4 vCPUs (AMD EPYC).", "Our DFT code, r²SCAN DFPT Γ-point phonons, permittivity and Born charges with their ground state (10 atoms, 4×4×4 k-mesh, further k-points of its own for the field's response): 26 s on 16 vCPUs (AMD EPYC).", "pydefect, finite-size charge corrections, 12 runs: 2 to 3 s each on 4 vCPUs (AMD EPYC), summing to 34 s.", "Its runs, timed or not, include those on the perfect crystal, and any on an element, but not those behind its hull of competing phases."]}}